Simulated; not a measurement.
{"formula": "Ti4CoZn", "space_group": "P4/mmm", "property": "plasma frequency and Fermi velocity", "method": {"name": "r²SCAN", "program": "The DFT code and BoltzTraP2 26.3.1", "known_error": "In our tests on 28 metals, its plasma frequencies missed the measured ones by 13% in the median and were mostly too high, most of all in the magnets Fe and FeSn, at 1.7 and 2.6 times the measured."}, "notes": ["BoltzTraP2 interpolated the bands from 306 irreducible k-points. The sums over the Fermi surface are at 300 K, without spin–orbit coupling. The plasma frequency is Drude's, unscreened. All electrons are taken to have one mean free path λ, which isn't calculated. Correlations that make electrons heavier are left out.", "These are the figures of the magnetic order that is given, and can change much with that order.", "The remaining notes are on the crystal's structure and ground state.", "r²SCAN can give a metal moments that are too large, or that the real one lacks, and can choose the wrong order."], "caution": "The crystal's structure or ground state is in some doubt; see the notes after the results.", "structure": {"cell": {"a": 2.988, "c": 10.241}, "sites": [["Ti", "2g", 0, 0, 0.3272], ["Ti", "2h", 0.5, 0.5, 0.1467], ["Co", "1a", 0, 0, 0], ["Zn", "1d", 0.5, 0.5, 0.5]], "relaxed_in": "r²SCAN", "starting_structure": "a calculated one from the Open Quantum Materials Database"}, "values": {"plasma_frequency_eV": 3.18, "rms_fermi_velocity_1e5_m_per_s": 3.33, "resistivity_times_mean_free_path_1e-16_ohm_m2": 17.0, "lowest_plasma_frequency_eV": 1.51, "highest_plasma_frequency_eV": 3.74, "resistivity_times_mean_free_path_along_best_axis_1e-16_ohm_m2": 12.1, "resistivity_times_mean_free_path_along_worst_axis_1e-16_ohm_m2": 86.6}, "ground_state": {"method": "r²SCAN", "program": "dft", "energy_above_hull_meV_per_atom": 0, "magnetic_order": "antiferromagnetic", "kind_of_order_is_decided_in_this_method": false}, "notes_on_the_results": {"notes": ["The plasma frequency is 3.74 eV in the ab plane and 1.51 along c, with a root mean square of 3.18. On their own k-mesh, these sums have 0.53 states per eV and atom at the Fermi level.", "The resistivity times λ is 12.1 × 10⁻¹⁶ Ω m² in the ab plane and 86.6 along c, with a harmonic mean of 17.0.", "The remaining notes are on the crystal's structure and ground state.", "The magnetic order is undecided, since the lowest states are too close to rank with confidence."]}, "run_times": {"this_property": ["r²SCAN single point with band energies, 5 runs (12 atoms, 576 k-points, spin-polarised): from 18 s (bands at 63 k-points) to 49 s (bands at 320 k-points) on 16 vCPUs (AMD EPYC), summing to 2.8 min.", "BoltzTraP2, band interpolation and Boltzmann transport, 3 runs (12 atoms, 16 bands): from 4 s (63 irreducible k-points) to 5 s (306 irreducible k-points) on 4 vCPUs (Intel Xeon), summing to 14 s.", "Together these used 45 vCPU-minutes."]}}